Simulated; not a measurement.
{"formula": "Y2TiO5", "space_group": "Pnma", "property": "point defect", "of": {"defect": "O vacancy", "site": ["O", "4c", 0.2653, 0.25, 0.3836]}, "method": {"name": "HSE06 supercell at one k-point, with the atoms held where r²SCAN left them after a search in PBEsol, and corrected for its size", "program": "VASP 6.6.1, with our DFT code for the band gap and the permittivities, and pydefect 0.10.1 for the correction", "known_error": "Seven anion vacancies' levels were 0.5 eV from measured ones on average."}, "notes": ["Charges from +2 to 0 were calculated, in a supercell of 96 atoms whose images lie 10.3 Å apart. There, at one mean-value k-point, away from Γ, VASP relaxed eight defect structures with PBEsol, and then, with r²SCAN, the best at each charge that the defect held. A relaxation stops, often at its first step in the second functional, once it is predicted to gain under 4 meV more in the first or 8 meV in the second, and that gain is counted. One that runs out of steps may have up to 50 meV left. The size correction (after Kumagai and Oba) uses a static permittivity of 12.9 to 17.0 by axis. Of three sites it is on the one that is lowest at a charge of +2, by 0.16 and 0.43 eV in PBEsol. Its other charges were started only there, and on another site its levels may differ. Of the five sites that O has, only three were calculated.", "The remaining notes are on the crystal's structure and ground state.", "In a wide-gap oxide of Ti, V, Nb, Ta, Mo or W, the gap in r²SCAN is typically 0 to 15% below the measured edge of absorption, by our tests."], "caution": "Some of these results are doubtful; see the notes after them.", "structure": {"cell": {"a": 10.34, "b": 3.687, "c": 11.242}, "sites": [["Y", "4c", 0.1158, 0.25, 0.2232], ["Y", "4c", 0.1363, 0.25, 0.5563], ["Ti", "4c", 0.1735, 0.25, 0.8809], ["O", "4c", 0.0063, 0.25, 0.846], ["O", "4c", 0.2248, 0.25, 0.0429], ["O", "4c", 0.256, 0.25, 0.7299], ["O", "4c", 0.2653, 0.25, 0.3836], ["O", "4c", 0.4944, 0.25, 0.1052]], "relaxed_in": "r²SCAN", "starting_structure": "a calculated one from the Materials Project"}, "values": {"host_band_gap_eV": 5.19, "stable_charges": [2, 1, 0], "further_charges_may_be_stable": true, "transition_levels": [{"charges": "+2/+1", "above_valence_band_eV": 3.71, "below_conduction_band_eV": 1.48}, {"charges": "+1/0", "above_valence_band_eV": 3.9, "below_conduction_band_eV": 1.29}]}, "ground_state": {"method": "r²SCAN", "program": "our DFT code", "energy_above_hull_meV_per_atom": 0, "magnetic_order": "none"}, "notes_on_the_results": {"notes": ["VASP then ran HSE06 on three of the defect's structures and on the perfect cell, with the atoms held. Those are the states that were stable in r²SCAN or might become so, and the hybrid hasn't tested any other charge. The valence-band top is the perfect cell's highest level, moved by r²SCAN's step from its k-point to the true top, and the gap of 5.2 eV is HSE06's by our DFT code.", "As the Fermi level rises through the gap, the defect's charge goes from +2 to +1, then 0. (+2/+1) lies 3.71 eV above the valence-band top and 1.48 eV below the conduction-band bottom. (+1/0) lies 3.90 eV above the valence-band top and 1.29 eV below the conduction-band bottom. No negative state was found to be stable in the gap.", "Counting from the valence-band top, the study from r²SCAN's energies, in the same gap, has (+2/+1) at 3.60 eV; (+1/0) at 3.85 eV.", "At a charge of +2, its 2 nearest Ti (at first 1.95 Å away) move about 0.2 Å outwards, and its 2 nearest Y (at first 2.37 Å away) move about 0.25 Å outwards. At a charge of +1, with one unpaired electron and 73% of the atoms' spin on two Ti, its 2 nearest Ti (at first 1.95 Å away) move about 0.1 Å outwards, and its 2 nearest Y (at first 2.37 Å away) move about 0.15 Å outwards. At a charge of 0, its 2 nearest Ti (at first 1.95 Å away) move by under 0.05 Å on average, and its 2 nearest Y (at first 2.37 Å away) move about 0.05 Å outwards.", "No run was made at a negative charge, since the search stops where PBEsol shows no level of the defect's own for more electrons, so such a state isn't ruled out.", "The charge +1 is stable by only 0.09 eV, which is within this method's error, so it may not be stable at all. In such a compound of Ti, HSE06's gap may be too wide as well as too narrow, and the levels' depths err with it."]}, "run_times": {"this_property": ["Our DFT code, r²SCAN single point (32 atoms, 24 k-points): 18 s on 4 vCPUs (AMD EPYC).", "Our DFT code, HSE06 single point with band energies (32 atoms, 12 k-points, bands at 3 k-points): 1.8 min on 16 vCPUs (AMD EPYC).", "Our DFT code, r²SCAN single point with band energies (32 atoms, 48 k-points, bands at 4 k-points): 40 s on 4 vCPUs (AMD EPYC).", "Our DFT code, r²SCAN DFPT Γ-point phonons, permittivity and Born charges with their ground state (32 atoms, 24 k-points, further k-points of its own for the field's response): 83 s on 16 vCPUs (AMD EPYC).", "pydefect, finite-size charge corrections, 10 runs: 2 to 3 s each on 4 vCPUs (AMD EPYC), summing to 28 s.", "Its runs, timed or not, include those on the perfect crystal, and the semilocal search for the defect's structures."]}}